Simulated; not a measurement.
{"formula": "ScPdCuIn", "space_group": "F-43m", "property": "plasma frequency and Fermi velocity", "method": {"name": "r²SCAN", "program": "The DFT code and BoltzTraP2 26.3.1", "known_error": "In our tests on 28 metals, its plasma frequencies missed the measured ones by 13% in the median and were mostly too high, most of all in the magnets Fe and FeSn, at 1.7 and 2.6 times the measured."}, "notes": ["BoltzTraP2 interpolated the bands from 120 irreducible k-points. The sums over the Fermi surface are at 300 K, without spin–orbit coupling. The plasma frequency is Drude's, unscreened. All electrons are taken to have one mean free path λ, which isn't calculated. Correlations that make electrons heavier are left out."], "structure": {"cell": {"a": 6.464}, "sites": [["Sc", "4a", 0, 0, 0], ["Pd", "4c", 0.25, 0.25, 0.25], ["Cu", "4d", 0.75, 0.75, 0.75], ["In", "4b", 0.5, 0.5, 0.5]], "relaxed_in": "r²SCAN", "starting_structure": "a calculated one from the Open Quantum Materials Database"}, "values": {"plasma_frequency_eV": 5.22, "rms_fermi_velocity_1e5_m_per_s": 5.89, "resistivity_times_mean_free_path_1e-16_ohm_m2": 11.0}, "ground_state": {"method": "r²SCAN", "program": "dft", "energy_above_hull_meV_per_atom": 40, "magnetic_order": "none"}, "notes_on_the_results": {"notes": ["On their own k-mesh, these sums have 0.51 states per eV and atom at the Fermi level."]}, "run_times": {"this_property": ["r²SCAN single point with band energies, 3 runs (4 atoms, 9×9×9 k-mesh): from 8 s (bands at 47 k-points) to 19 s (bands at 320 k-points) on 4 vCPUs (AMD EPYC), summing to 38 s.", "BoltzTraP2, band interpolation and Boltzmann transport, 2 runs (4 atoms, 4 bands): 9 s (47 irreducible k-points) and 10 s (120 irreducible k-points) on 4 vCPUs (AMD EPYC).", "Together these used 3.8 vCPU-minutes."]}}